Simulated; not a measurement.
{"what": "the N 1s, O 1s, Al 2p and In 3d XPS lines at a defect", "defect": "a vacancy of O", "passivant": "NH", "place": "0.7 Å into the amorphous InGaZnO₄ from interface 2, amorphous InGaZnO₄ over amorphous Al₂O₃", "stack": "amorphous Al₂O₃ on amorphous InGaZnO₄", "series": ["XPS lines: the passivants of one O vacancy (at O135, a vacancy of O) in a stack of amorphous Al₂O₃ on amorphous InGaZnO₄, by the passivant"], "model": "The clean cell has 270 atoms and is 11.0 × 11.0 Å in the plane. It repeats 14 Å of amorphous InGaZnO₄ and 11 Å of amorphous Al₂O₃, with no vacuum. The periodic stack has 14 Å of amorphous InGaZnO₄ and 11 Å of amorphous Al₂O₃, with two abrupt interfaces and no hydrogen. Both glasses were melted and quenched together, with walls to keep their cations from mixing, on the learned potential NEP89, and then annealed on the learned potential PET-MAD, while a restraint kept the layers from polarising along the normal. This one was chosen from 8 that r²SCAN relaxed, by their energies, gaps, built-in fields and odd coordinations. r²SCAN aged it by keeping whichever of 630 local disturbances lowered it, and relaxed its atoms and its period at a fixed area. The disorder of so small a cell leaves a built-in field of about 0.4 V/nm in the amorphous InGaZnO₄, in r²SCAN. It is one model of many possible local structures.", "method": "XPS binding energies by ΔSCF in VASP 6.6.1, with plane waves to 420 eV and PAW potentials, in the screened hybrid HSE06, the meta-GGA r²SCAN and the GGA PBEsol, each self-consistent. A binding energy is the total energy with one core electron taken from one atom, less the ground state's, with the atoms held. The valence electrons relax about the hole. The hole is spherical and has no spin, and the other core electrons are frozen, so there are no multiplets, spin–orbit splittings, satellites or widths. The structures were relaxed beforehand in our DFT code's HSE06. The runs have the one k-point (¼, ¼, ¼). The electron leaves the cell, and the hole's periodic images are removed by this study's own solution of Komsa and Pasquarello's model, with the layers' calculated optical permittivities. That leaves a lone hole at its nearest interface, with the thick layer on each side going on for ever, and with any layer of under 8.5 Å between them as it is. No layer has free carriers. The defect has the lowest form that a search found near its site, from starts that were built by rule or proposed by learned potentials. It's named as it was built, and its bonds show what it became. Only a few of the added and near atoms have a hole. Most near ones were picked for a bond to an added atom or for the largest change of their potential in our DFT code, so they aren't typical. Each charge has the spin that a search for lower electronic states found in our DFT code, and keeps it with the hole. Of the charges that stayed at the defect, those given are up to three that HSE06 has lowest as the Fermi level crosses the upper half of the gap of amorphous InGaZnO₄, with the one at its top, and the neutral one of a bare O vacancy. None under −4 was tried, and those over +4 only for some impurities and added protons. The defect's own images are removed by that model too, with static permittivities, and its cell is lined up with the clean stack at the far atoms. The PAW files are Al_GW, Ga_d, H, In_d, N, O and Zn. VASP's warning from BRMIX comes once, as a charged cell's run starts from neutral atoms' densities, and is harmless there. Where mixing didn't settle, a run went on by direct minimisation, and any error from FEXCP is that first try's.", "known_errors": "Against measurements, this study's HSE06 values (r²SCAN's at metals) were off on average by 0.32 eV (28.4%) in 55 shifts of atoms at interfaces or defects (with the right sign in 50 of the 51 of 0.3 eV or more), 0.33 eV (12.1%) in 16 shifts between layers (with the right sign in 16 of the 16 of 0.3 eV or more) and 0.42 eV (42% of a typical shift of 1 eV) in 38 lines counted from another element's or from a metal's Fermi level. Our marks are 25% with nine right signs in ten for each of the first two groups, and 0.5 eV for the third. By those, the first misses. Without GeO₂'s values, whose miss led us to change Ge's PAW file, the first group was 0.29 eV (26.6%) off, and the first misses. 49 more measured values have no calculated one. A measured peak's assignment to a bonding is itself often inferred, and some were measured on another shell, as Ga's and Ge's 3d. Of the shifts in the first two groups, O's 12 were 0.50 eV (32.1%) off; In's 2 were 0.20 eV (41%) off, too small. As a test of the frozen core, HSE06's shifts between gas molecules were set against all-electron ΔSCF in PySCF: N 1s was, on average over 5 shifts, 0.07 eV (2%) off; O 1s was, on average over 15 shifts, 0.02 eV (1%) off; Al 2p was, on average over 2 shifts, 0.15 eV (12%) off; In 3d was, in one shift, within 0.01 eV (1%). In r²SCAN, a cell of twice the area moved six shifts in three clean stacks by up to 0.04 eV (4% of a shift of 1 eV), and a 4 × 4 mesh of k-points by up to 0.01. A shift between two layers includes this model's interface dipole. Its error can only be judged from the band offsets, which have the functional's own error too. In our DFT code's HSE06 its barrier for holes from amorphous InGaZnO₄ into amorphous Al₂O₃, as a mean over its interfaces, is 1.21 eV (127%) under one laboratory's measurement, and has the opposite sign, so which side's band edge is the higher is probably wrong here. Over this study's defects the size checks average 0.02, 0.03 and 0.07 eV at charges 0, ±1 and ±2 (about 9, 3 and 6% of the initial-state changes), though far-reaching forms have none. At ±3 and ±4, where few have one, the correction for the defect's images averages 0.4 eV (25%). No higher charge has one, so those are the least sure. ", "notes": ["With the defect in charge +2, the group has come apart, as H272 has left it; 10 bonds beyond the defect's own atoms have formed or broken, so the changes include a rearrangement of the stack.", "A hole and its periodic images can pull an empty level under the filled ones, and the lowest state then has electrons in that level, which sudden photoemission need not put there. Where that happened or was likely, or the run didn't settle, the value is instead that of the state which direct minimisation reaches from the ground state's orbitals, with no empty bands, of which VASP warns. That is so in PBEsol for N271 in charge +2."], "conventions": "A shift is positive where the binding energy is higher, and counts from a layer's mean line in the clean stack: O 1s and In 3d from that of the amorphous InGaZnO₄ and O 1s and Al 2p from that of the amorphous Al₂O₃. A mean line is that of the layer's regular inner atoms, with their mean initial state and the mean screening of up to three of them. A shift's initial-state part is that of the core's Kohn–Sham level in the ground state, and its final-state part is the rest, which comes from how the hole is screened. Where both layers have an element, each atom's shift counts from the layer in which it lies. No shift between the two layers is given, since this model's interface dipole is probably far from a real stack's. Each binding energy is calculated as a difference from the same line in a gas, and put on an absolute scale by the measured N 1s at 405.56 eV in NH₃ (as given in Huang, J. Chem. Theory Comput., 20, 7990, 2024), O 1s at 539.9 eV in H₂O (as given in Huang, J. Chem. Theory Comput., 20, 7990, 2024) and Al 2p at 79.33 eV in Al(C₅H₇O₂)₃ (as given in Schaaf, Lawrence Berkeley Laboratory preprint LBL-4176, 1975, on an old scale that is probably about 0.2 eV low). A shift uses no measured value. The valence edge of amorphous InGaZnO₄ is its bulk's, at the layer's middle in the clean stack, in each functional's own bands, and a crystal's includes spin–orbit coupling. Its distance from this cell's last filled level is our DFT code's, with r²SCAN's for PBEsol. A measurement from the Fermi level is higher by that level's height over the edge. An IAO charge is an atom's charge in our DFT code's intrinsic atomic orbitals, in HSE06, without the hole. Atoms keep their numbers in the clean stack. A depth counts from the plane that divides two layers, which an interface's own atoms can lie on either side of. Interface 1 is amorphous InGaZnO₄ under amorphous Al₂O₃. Interface 2 is amorphous InGaZnO₄ over amorphous Al₂O₃. Added atoms follow the last. A change is an atom's binding energy with the defect, less its own in the clean stack. Places in Å count from the defect's centre, with z across the layers. In the model of the images the defect is three Gaussian charges of either sign, at that centre and 4 Å above and below it, which add up to its own and are fitted to the far atoms' levels.", "mean_lines_of_the_clean_stack": [{"line": "In 3d", "layer": "amorphous InGaZnO₄", "inner_atoms": 13, "of_which_a_hole_counts_in_the_mean": 3, "shift_eV": "the zero", "In 3d binding energy from the valence edge of amorphous InGaZnO₄, less that of gaseous InCl₃ from the vacuum, eV": {"HSE06": -11.09, "r²SCAN": -10.32, "PBEsol": -10.08}, "standard_deviation_of_their_initial_state_shifts_in_PBEsol_eV": 0.17, "slope_of_the_layer's_initial_state_shifts_along_z_in_PBEsol_eV_per_nm": -0.08, "part of the line that is screening by the other layers, in the continuum model, eV": 0.02}, {"line": "O 1s", "layer": "amorphous InGaZnO₄", "inner_atoms": 45, "of_which_a_hole_counts_in_the_mean": 3, "shift_eV": "the zero", "O 1s binding energy from the valence edge of amorphous InGaZnO₄, eV": {"HSE06": 527.74, "r²SCAN": 528.57, "PBEsol": 528.93}, "standard_deviation_of_their_initial_state_shifts_in_PBEsol_eV": 0.34, "slope_of_the_layer's_initial_state_shifts_along_z_in_PBEsol_eV_per_nm": -0.08, "part of the line that is screening by the other layers, in the continuum model, eV": 0.02}, {"line": "Al 2p", "layer": "amorphous Al₂O₃", "inner_atoms": 25, "of_which_a_hole_counts_in_the_mean": 3, "shift_eV": "the zero", "Al 2p binding energy on a scale that puts the mean O 1s line of the amorphous Al₂O₃ at 531 eV, eV": {"HSE06": 74.56, "r²SCAN": 74.51, "PBEsol": 74.42}, "standard_deviation_of_their_initial_state_shifts_in_PBEsol_eV": 0.38, "slope_of_the_layer's_initial_state_shifts_along_z_in_PBEsol_eV_per_nm": 0.22, "part of the line that is screening by the other layers, in the continuum model, eV": -0.04}, {"line": "O 1s", "layer": "amorphous Al₂O₃", "inner_atoms": 40, "of_which_a_hole_counts_in_the_mean": 3, "shift_eV": "the zero", "standard_deviation_of_their_initial_state_shifts_in_PBEsol_eV": 0.42, "slope_of_the_layer's_initial_state_shifts_along_z_in_PBEsol_eV_per_nm": 0.22, "part of the line that is screening by the other layers, in the continuum model, eV": -0.05}], "the_same_atoms_in_the_clean_stack": [{"atom": "O256", "place": "3.1 Å into the amorphous InGaZnO₄ from interface 2", "bonds_angstrom": {"Zn42": 1.938, "In34": 2.14, "In32": 2.14, "In35": 2.21}, "iao_charge": -0.95, "O 1s shift, eV": {"HSE06": -0.22, "r²SCAN": -0.23, "PBEsol": -0.19}, "parts_of_PBEsol's_shift_eV": {"initial_state": -0.23, "final_state": 0.04}}, {"atom": "Al181", "place": "0.5 Å into the amorphous Al₂O₃ from interface 2", "bonds_angstrom": {"O135": 1.728, "O114": 1.745, "O208": 1.775, "O194": 1.779}, "iao_charge": 1.31, "Al 2p shift, eV": {"HSE06": -0.18, "r²SCAN": -0.22, "PBEsol": -0.2}, "parts_of_PBEsol's_shift_eV": {"initial_state": -0.1, "final_state": -0.1}}, {"atom": "In32", "place": "1.1 Å into the amorphous InGaZnO₄ from interface 2", "bonds_angstrom": {"O256": 2.14, "O209": 2.146, "O257": 2.147, "O135": 2.187, "O80": 2.197, "O109": 2.358}, "iao_charge": 1.24, "In 3d shift, eV": {"HSE06": -0.13, "r²SCAN": -0.1, "PBEsol": -0.08}, "parts_of_PBEsol's_shift_eV": {"initial_state": -0.22, "final_state": 0.14}}], "with_the_defect": [{"charge": "+2", "net_spin_moment_mu_B": 0, "place": "1.4 Å into the amorphous InGaZnO₄ from interface 2", "new_bonds_angstrom": {"Ga5–N271": 2.05, "In21–O72": 2.2, "In32–N271": 2.26, "In34–O110": 2.22, "In37–O218": 2.39, "In39–O117": 2.19, "O73–N271": 1.54, "Al181–N271": 1.87, "O256–H272": 0.99}, "broken_bonds_angstrom": {"In22–O65": 3.17, "In25–O117": 2.55, "In34–O121": 3.79, "In34–O256": 3.24, "In37–O100": 2.89, "In39–O72": 3.16}, "atoms_with_a_hole": [{"atom": "N271", "which": "added", "place": "at interface 2", "bonds_angstrom": {"O73": 1.543, "Al181": 1.874, "Ga5": 2.054, "In32": 2.259}, "iao_charge": -0.61, "N 1s binding energy from the valence edge of amorphous InGaZnO₄, eV": {"HSE06": 396.89, "r²SCAN": 397.51, "PBEsol": 397.9}}, {"atom": "O256", "which": "bonded to the added H", "place": "2.9 Å into the amorphous InGaZnO₄ from interface 2", "bonds_angstrom": {"H272": 0.991, "Zn42": 2.036, "In32": 2.221, "In35": 2.297}, "iao_charge": -0.88, "O 1s shift, eV": {"HSE06": 1.77, "r²SCAN": 1.74, "PBEsol": 1.57}, "parts_of_PBEsol's_shift_eV": {"initial_state": 0.97, "final_state": 0.6}, "change_eV": {"HSE06": 1.98, "r²SCAN": 1.97, "PBEsol": 1.75}, "parts_of_PBEsol's_change_eV": {"initial_state": 1.2, "final_state": 0.55}}, {"atom": "Al181", "which": "bonded to the added N", "place": "0.5 Å into the amorphous Al₂O₃ from interface 2", "bonds_angstrom": {"O114": 1.724, "O208": 1.772, "O194": 1.774, "N271": 1.874}, "iao_charge": 1.3, "Al 2p shift, eV": {"HSE06": 0.67, "r²SCAN": 0.6, "PBEsol": 0.6}, "parts_of_PBEsol's_shift_eV": {"initial_state": 0.79, "final_state": -0.19}, "change_eV": {"HSE06": 0.85, "r²SCAN": 0.82, "PBEsol": 0.8}, "parts_of_PBEsol's_change_eV": {"initial_state": 0.88, "final_state": -0.08}}, {"atom": "In32", "which": "bonded to the added N", "place": "1.0 Å into the amorphous InGaZnO₄ from interface 2", "bonds_angstrom": {"O80": 2.121, "O257": 2.153, "O209": 2.154, "O256": 2.221, "N271": 2.259, "O109": 2.346}, "iao_charge": 1.21, "In 3d shift, eV": {"HSE06": 0.42, "r²SCAN": 0.43, "PBEsol": 0.42}, "parts_of_PBEsol's_shift_eV": {"initial_state": 0.32, "final_state": 0.1}, "change_eV": {"HSE06": 0.55, "r²SCAN": 0.53, "PBEsol": 0.5}, "parts_of_PBEsol's_change_eV": {"initial_state": 0.54, "final_state": -0.04}}], "near_atoms_angstrom": {"N271": [0.04, -0.05, -1.39], "H272": [-0.04, 0.06, 1.39], "O256": [-0.82, 0.66, 1.48], "Ga5": [0.18, -1.86, -0.42], "In32": [-1.94, 0.42, -0.42], "O121": [0.95, -1.35, 1.23], "O257": [-1.66, -1.68, -0.06], "Al181": [1.23, 1.29, -1.95], "O73": [-0.29, -0.41, -2.86], "Zn58": [-0.17, -2.21, 2.59], "O89": [1.33, -2.51, -2.03], "Zn42": [-2.18, 0.05, 2.86], "In35": [-0.89, 2.91, 1.94], "O208": [0.06, 2.24, -2.89], "O209": [-2.61, 1.17, -2.32], "O194": [2.23, 0.21, -2.95], "Al160": [1.29, -1.26, -3.28], "Al166": [-1.25, 1.12, -3.36], "In34": [0.96, 1.05, 4.17]}, "PBEsol's initial-state changes of the near atoms' lines, with no hole, eV": {"O256 1s": 1.2, "Ga5 2p": 0.38, "In32 3d": 0.54, "O121 1s": 0.18, "O257 1s": 0.33, "Al181 2p": 0.88, "O73 1s": 3.86, "Zn58 2p": 0.1, "O89 1s": 0.4, "Zn42 2p": 0.45, "In35 3d": 0.46, "O208 1s": 0.71, "O209 1s": 0.45, "O194 1s": 0.7, "Al160 2p": 1.48, "Al166 2p": 1.26, "In34 3d": 0.64}}, {"charge": "0", "net_spin_moment_mu_B": 0, "place": "1.2 Å into the amorphous InGaZnO₄ from interface 2", "new_bonds_angstrom": {"Ga5–N271": 1.98, "In32–N271": 2.21, "Al181–N271": 1.82, "N271–H272": 1.01}, "atoms_with_a_hole": [{"atom": "N271", "which": "added", "place": "0.7 Å into the amorphous InGaZnO₄ from interface 2", "bonds_angstrom": {"H272": 1.013, "Al181": 1.822, "Ga5": 1.98, "In32": 2.213}, "iao_charge": -0.93, "N 1s binding energy from the valence edge of amorphous InGaZnO₄, eV": {"HSE06": 394.59, "r²SCAN": 395.34, "PBEsol": 395.72}}, {"atom": "O256", "which": "2.5 Å from the defect's centre", "place": "3.1 Å into the amorphous InGaZnO₄ from interface 2", "bonds_angstrom": {"Zn42": 1.931, "In34": 2.152, "In32": 2.19, "In35": 2.207}, "iao_charge": -0.97, "O 1s shift, eV": {"HSE06": -0.34, "r²SCAN": -0.34, "PBEsol": -0.29}, "parts_of_PBEsol's_shift_eV": {"initial_state": -0.3, "final_state": 0.01}, "change_eV": {"HSE06": -0.12, "r²SCAN": -0.11, "PBEsol": -0.1}, "parts_of_PBEsol's_change_eV": {"initial_state": -0.07, "final_state": -0.03}}, {"atom": "Al181", "which": "bonded to the added N", "place": "0.5 Å into the amorphous Al₂O₃ from interface 2", "bonds_angstrom": {"O114": 1.757, "O208": 1.771, "O194": 1.776, "N271": 1.822}, "iao_charge": 1.27, "Al 2p shift, eV": {"HSE06": -0.39, "r²SCAN": -0.43, "PBEsol": -0.39}, "parts_of_PBEsol's_shift_eV": {"initial_state": -0.2, "final_state": -0.19}, "change_eV": {"HSE06": -0.21, "r²SCAN": -0.2, "PBEsol": -0.19}, "parts_of_PBEsol's_change_eV": {"initial_state": -0.1, "final_state": -0.09}}, {"atom": "In32", "which": "bonded to the added N", "place": "1.0 Å into the amorphous InGaZnO₄ from interface 2", "bonds_angstrom": {"O209": 2.16, "O257": 2.164, "O256": 2.19, "O80": 2.193, "N271": 2.213, "O109": 2.381}, "iao_charge": 1.2, "In 3d shift, eV": {"HSE06": -0.25, "r²SCAN": -0.21, "PBEsol": -0.18}, "parts_of_PBEsol's_shift_eV": {"initial_state": -0.27, "final_state": 0.09}, "change_eV": {"HSE06": -0.12, "r²SCAN": -0.11, "PBEsol": -0.1}, "parts_of_PBEsol's_change_eV": {"initial_state": -0.05, "final_state": -0.05}}], "near_atoms_angstrom": {"N271": [-0.15, -0.18, -0.45], "H272": [0.15, 0.17, 0.45], "Al181": [0.67, 0.82, -1.74], "Ga5": [-0.23, -2.12, -0.11], "In32": [-2.33, 0.08, -0.14], "O256": [-1.61, 0.27, 1.92], "O121": [0.47, -1.86, 1.71], "O114": [1.69, 2.07, -1.03], "O257": [-2.09, -2.05, 0.11], "In34": [0.08, -0.11, 3.19], "O194": [1.7, -0.26, -2.69], "O208": [-0.53, 1.76, -2.64], "O73": [-0.83, -0.9, -3.09], "O89": [0.78, -2.85, -1.75], "Zn48": [2.52, -1.65, 1.73], "Al160": [0.69, -1.66, -3.11], "Al166": [-1.76, 0.54, -3.2], "In35": [-1.65, 2.44, 2.29], "O231": [0.12, 1.95, 3.21]}, "PBEsol's initial-state changes of the near atoms' lines, with no hole, eV": {"Al181 2p": -0.1, "Ga5 2p": -0.01, "In32 3d": -0.05, "O256 1s": -0.07, "O121 1s": -0.09, "O114 1s": -0.04, "O257 1s": -0.1, "In34 3d": 0.0, "O194 1s": -0.06, "O208 1s": -0.06, "O73 1s": 0.12, "O89 1s": -0.07, "Zn48 2p": 0.02, "Al160 2p": 0.04, "Al166 2p": 0.0, "In35 3d": 0.0, "O231 1s": 0.0}}], "agreement_of_the_functionals_on_the_changes": {"margin": 0.1, "all methods": {"on_each_atom's_sign": {"agree": 4, "disagree": 0, "too_close_to_tell": 2}, "on_each_pair's_order": {"agree": 12, "disagree": 0, "too_close_to_tell": 3}}, "r²SCAN against HSE06": {"on_each_atom's_sign": {"agree": 6, "disagree": 0}, "on_each_pair's_order": {"agree": 12, "disagree": 0, "too_close_to_tell": 3}, "mean_difference": -0.005, "mean_absolute_difference_as_percent_of_the_mean_size": 2.3, "mean_absolute_difference_in_changes_between_atoms_as_percent_of_their_mean_size": 2.1}, "PBEsol against HSE06": {"on_each_atom's_sign": {"agree": 4, "disagree": 0, "too_close_to_tell": 2}, "on_each_pair's_order": {"agree": 12, "disagree": 0, "too_close_to_tell": 3}, "mean_difference": -0.045, "mean_absolute_difference_as_percent_of_the_mean_size": 10.2, "mean_absolute_difference_in_changes_between_atoms_as_percent_of_their_mean_size": 10.5}}, "median minutes for one hole on 32 CPUs, with each functional starting from the last one's orbitals": {"PBEsol": 7.0, "r²SCAN": 5.7, "HSE06": 58.5}, "run_times": ["single points of the ground state in VASP, in PBEsol, then r²SCAN, then HSE06, 3 runs (270 to 271 atoms): 3,966 to 6,520 s each on 32 vCPUs (AMD EPYC, Intel Xeon).", "single points with a core hole in VASP, in PBEsol, then r²SCAN, then HSE06, 23 runs (270 to 271 atoms): 3,153 to 8,145 s each on 32 vCPUs (AMD EPYC, Intel Xeon).", "single points with a core hole and no empty bands in VASP, from PBEsol's ground state, in PBEsol (271 atoms): 654 s on 32 vCPUs (AMD EPYC)."]}